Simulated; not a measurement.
{"formula": "Ag3P11", "space_group": "Cm", "property": "point defect", "of": {"defect": "O on P's site", "site": ["P", "2a", 0.8104, 0, 0.0399]}, "method": {"name": "HSE06 supercell at one k-point, with the atoms held where r²SCAN left them after a search in PBEsol, and corrected for its size", "program": "VASP 6.6.1, with our DFT code for the band gap and the permittivities, and pydefect 0.10.1 for the correction"}, "notes": ["Only the nearest neighbours are listed, so longer bonds may be left out."], "structure": {"cell": {"a": 13.049, "b": 7.587, "c": 6.637, "beta": 118.92}, "sites": [["Ag", "2a", 0, 0, 0], ["Ag", "2a", 0.2921, 0, 0.0269], ["Ag", "2a", 0.589, 0, 0.7982], ["P", "2a", 0.0832, 0, 0.7245], ["P", "2a", 0.4917, 0, 0.0485], ["P", "2a", 0.8104, 0, 0.0399], ["P", "4b", 0.0209, 0.2443, 0.5272], ["P", "4b", 0.0802, 0.2713, 0.2622], ["P", "4b", 0.2627, 0.3507, 0.498], ["P", "4b", 0.3333, 0.2775, 0.2676]], "relaxed_in": "r²SCAN", "starting_structure": "a measured one from the Crystallography Open Database"}, "values": {"host_band_gap_eV": 1.45, "stable_charges": [1, -1], "transition_levels": [{"charges": "+1/-1", "above_valence_band_eV": 0.89, "below_conduction_band_eV": 0.56}]}, "ground_state": {"method": "r²SCAN", "program": "our DFT code", "energy_above_hull_meV_per_atom": 0, "magnetic_order": "none"}, "notes_on_the_results": {"notes": ["Charges from +1 to −1 were calculated, in a supercell of 56 atoms whose images lie 10.1 Å apart. There, at one mean-value k-point, away from Γ, VASP relaxed 13 defect structures with PBEsol, and then, with r²SCAN, the best at each charge that the defect held. A relaxation stops, often at its first step in the second functional, once it is predicted to gain under 4 meV more in the first or 8 meV in the second, and that gain is counted. One that runs out of steps may have up to 50 meV left. The size correction (after Kumagai and Oba) uses a static permittivity of 10.5 to 11.4 by axis. Of three sites it is on the one that is lowest at a charge of +1, by 0.60 and 1.41 eV in PBEsol. Its other charges were started only there, and on another site its levels may differ. Of the seven sites that P has, only three were calculated.", "VASP then ran HSE06 on three of the defect's structures and on the perfect cell, with the atoms held. Those are the states that were stable in r²SCAN or might become so, and the hybrid hasn't tested any other charge. The valence-band top is the perfect cell's highest level, moved by r²SCAN's step from its k-point to the true top, and the gap of 1.4 eV is HSE06's by our DFT code.", "As the Fermi level rises through the gap, the defect's charge goes from +1 to −1. (+1/−1) lies 0.89 eV above the valence-band top and 0.56 eV below the conduction-band bottom. It takes more than one electron at once (negative U), and there the charge 0 lies 0.28 eV higher.", "Counting from the valence-band top, the study from r²SCAN's energies, in the same gap, has (+1/−1) at 0.76 eV.", "At a charge of +1, it has 2 P at 1.67 Å, where P had 2 P at 2.19 Å and 2 Ag at 2.54 to 2.61 Å (of which 2 Ag are now 3.40 to 3.57 Å away), and lies 0.6 Å off the site, and 2 Ag atoms have moved 0.6 to 0.8 Å away from the defect's site. At a charge of −1, it has 1 P at 1.53 Å and 1 Ag at 2.42 Å, where P had 2 P at 2.19 Å and 2 Ag at 2.54 to 2.61 Å (of which 1 Ag is now 3.98 Å away and 1 P is now 2.73 Å away), and lies 1.0 Å off the site, and one Ag atom has moved 0.7 Å away from the defect's site.", "The remaining notes are on the crystal's structure and ground state.", "At its size, the gap in r²SCAN is typically 20 to 40% too narrow, by our tests, and can be under half the real one."], "on_the_method": {"known_error": "Twenty donors' levels were 0.13 eV from measured ones on average, but the eight deeper than 0.1 eV were 0.3 off and the worst 1.2."}}, "run_times": {"this_property": ["Our DFT code, r²SCAN single point (14 atoms, 30 k-points): 5 s on 4 vCPUs (AMD EPYC).", "Our DFT code, HSE06 single point with band energies (14 atoms, 48 k-points, bands at 2 k-points): 5.2 min on 16 vCPUs (Intel Xeon).", "Our DFT code, r²SCAN single point with band energies (14 atoms, 75 k-points, bands at 4 k-points): 10 s on 4 vCPUs (AMD EPYC).", "Our DFT code, r²SCAN DFPT Γ-point phonons, permittivity and Born charges with their ground state (14 atoms, 75 k-points, further k-points of its own for the field's response): 99 s on 16 vCPUs (AMD EPYC).", "pydefect, finite-size charge corrections, 14 runs: 2 to 3 s each on 4 vCPUs (AMD EPYC), summing to 35 s.", "Its runs, timed or not, include those on the perfect crystal, and the semilocal search for the defect's structures."]}}